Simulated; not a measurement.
{"subject": "Diffusion of the N interstitial along the Σ5 (310)[001] symmetric tilt boundary of ZrN (rock salt)", "series": ["Interstitials diffusing along the Σ5 (310)[001] symmetric tilt boundary of ZrN (rock salt), in which the moving element changes", "Diffusion of the N interstitial along grain boundaries of ZrN (rock salt), in which the boundary changes"], "method": "Plane-wave PAW r²SCAN, at a cutoff of 510 eV, with no spin–orbit coupling, zero-point energy, tunnelling or entropy. The periodic cell has 128 sites and one defect, 8.6 Å from its images. Its size is fixed, as are the atoms at its second boundary, 12.3 Å away. The perfect crystal's cell has 128 sites, and meshes that are about as dense. A learned potential proposed the defect's forms and the hops between them, some of several atoms at once, within about 4.5 Å of the boundary. An optimiser of ours then relaxed on r²SCAN's forces the forms that might be lowest, and the forms and saddles of the lowest routes, aiming at 0.03 eV/Å, on 6 k-points and with a Gaussian smearing of 0.25 eV. Those runs had no spin. Hops in which atoms pass from site to site in a ring round the cell were left out. Each relaxed hop was traced from end to end, in steps that move no atom by more than about 1 Å, so a short one may have no points but its ends and its top. No frequencies were calculated. Each energy is a single point on 34 k-points, with a search for lower electronic states, extrapolated from a smearing of 0.15 eV. There the program solves a few k-points and interpolates to the rest, and the search's trials take a coarser mesh. The other methods are such single points on r²SCAN's deciding structures, on 34 k-points, scaled to their own volume of ZrN: PBEsol (480 eV, lengths × 0.9925) and RPBE (480 eV, lengths × 1.0074). Lengths, charges and moments are r²SCAN's. A route is a chain of hops that carries the defect on without end, at least partly along the named direction, and its migration barrier is its highest point over that defect's lowest form. Of the host's atoms only N was sent from site to site, so forms and routes with antisites weren't sought, though any that turned up count. They could raise or lower the barrier. The clean boundary has the crystal's composition, and a strongly bound defect may mean that a real one doesn't. Each migration barrier counts from the lowest state in its own cell, so where the boundary binds the mover it can have a higher one than the crystal and still carry more.", "known_errors": "In random cases without a gap, a second search, twice as hard and on another potential, changed the easiest direction's value by 0.03 eV on average (2% of the mean value), and by over 0.1 eV in 4 of 32, and the other direction's by 0.02 eV on average (1% of the mean value), and by over 0.1 eV in 3 of 32. In tests, mostly of metals' grain boundaries, a new search in a cell of about twice the area changed the easiest direction's value by 0.15 eV on average (8% of the mean value), and by over 0.1 eV in 7 of 12, and the other direction's by 0.13 eV on average (6% of the mean value), and by over 0.1 eV in 3 of 11. One ordered boundary or interface at 0 K isn't a real one, which is more disordered and has many routes.", "lab_check": "Too few measurements could be compared to pass or fail our migration barriers in conducting compounds. The mean error of r²SCAN was 1.56 eV for 3 loosely measured activation energies of guests in films of TiN (205% of their size, with all of ours too high). Such measurements disagree widely, and a film may have open gaps between its grains.", "clean_boundary": {"method": "r²SCAN", "crystal": "rock salt", "sigma": 5, "disorientation_deg": 36.87, "energy_J_m2": 1.948, "excess_volume_A": 0.68, "work_of_separation_J_m2": 2.19, "roomiest_hole_radius_A": 2.25, "roomiest_hole_radius_in_the_bulk_A": 1.99, "repeat_in_coincidence_cells": 1, "found_by": "A search of 2,754 trials on interatomic potentials, ranked by the learned PET-MAD, varied the grains' slide, the boundary's number of atoms and its repeat, at the crystal's composition. r²SCAN relaxed the lowest candidates, and this is the lowest of those that ended soundly, or the simplest that ties with it. Another form lies within 3% of its energy."}, "doubts": ["Some of these results are doubtful; see the notes after them."], "in_the_perfect_crystal": [{"defect": "the N interstitial", "searched": {"PET-MAD": {"starts": 43, "forms": 4, "paths": 472}, "r²SCAN": {"forms": 3, "paths": 12, "further_tops_looked_at": 3}}, "forms": [{"form": "A", "N_atom_farthest_off_a_site": {"neighbours_A": {"Zr": [2.0, 2.0, 2.0, 2.0], "N": [2.31, 2.31, 2.31, 2.31]}, "next_atom_beyond_those_A": 3.79, "Voronoi_volume_A3": 8.4, "from_the_nearest_N_site_A": 1.98, "Bader_charge_e": -1.48}, "host_atoms_well_off_their_sites": 1, "over_the_lowest_form_eV": {"r²SCAN": 0.0}}, {"form": "B", "N_atom_farthest_off_a_site": {"neighbours_A": {"N": [1.39]}, "next_atom_beyond_those_A": 2.08, "Voronoi_volume_A3": 9.7, "from_the_nearest_N_site_A": 0.69, "Bader_charge_e": -1.21}, "over_the_lowest_form_eV": {"r²SCAN": 0.81}}, {"form": "C", "N_atom_farthest_off_a_site": {"neighbours_A": {"N": [1.3]}, "next_atom_beyond_those_A": 1.96, "Voronoi_volume_A3": 9.6, "from_the_nearest_N_site_A": 0.65, "Bader_charge_e": -1.19}, "over_the_lowest_form_eV": {"r²SCAN": 1.1}}], "main_hops": [{"hop": 1, "between_forms": ["A", "B"], "atoms_that_move_A": [["N", 1.48]], "N_at_the_top": {"neighbours_A": {"N": [1.65]}, "next_atom_beyond_those_A": 2.01, "Voronoi_volume_A3": 8.5, "Bader_charge_e": -1.19}, "top_over_its_two_ends_eV": {"r²SCAN": [1.44, 0.63]}, "top_over_the_lowest_form_eV": {"r²SCAN": 1.44}}], "lowest_route_in_any_direction": {"hops_in_a_repeat": 2, "repeat_A": 3.24, "highest_hop": 1, "migration_barrier_eV": {"r²SCAN": 1.44, "PBEsol": 1.1, "RPBE": 1.24}}}], "at_the_boundary": [{"defect": "the N interstitial", "searched": {"PET-MAD": {"starts": 93, "forms": 34, "paths": 574}, "r²SCAN": {"forms": 9, "paths": 14, "further_tops_looked_at": 14}}, "forms": [{"form": "A", "N_atom_farthest_off_a_site": {"height_A": 0.56, "neighbours_A": {"Zr": [2.04, 2.13, 2.16, 2.22], "N": [2.41]}, "next_atom_beyond_those_A": 2.71, "Voronoi_volume_A3": 11.6, "from_the_nearest_N_site_A": 2.11, "Bader_charge_e": -1.63, "moment_muB": 0.0}, "host_atoms_well_off_their_sites": 1, "over_the_lowest_form_eV": {"r²SCAN": 0.0}}, {"form": "B", "N_atom_farthest_off_a_site": {"height_A": 0.42, "neighbours_A": {"Zr": [2.07, 2.13, 2.15, 2.49, 2.51], "N": [2.31]}, "next_atom_beyond_those_A": 2.84, "Voronoi_volume_A3": 12.1, "from_the_nearest_N_site_A": 1.83, "Bader_charge_e": -1.68, "moment_muB": -0.0}, "host_atoms_well_off_their_sites": 1, "over_the_lowest_form_eV": {"r²SCAN": 0.02}}, {"form": "C", "N_atom_farthest_off_a_site": {"height_A": 0.81, "neighbours_A": {"Zr": [2.05, 2.21, 2.24, 2.25, 2.43], "N": [2.57, 2.68, 2.69, 2.7, 2.76]}, "next_atom_beyond_those_A": 3.15, "Voronoi_volume_A3": 11.6, "from_the_nearest_N_site_A": 2.23, "Bader_charge_e": -1.68, "moment_muB": 0.0}, "host_atoms_well_off_their_sites": 2, "over_the_lowest_form_eV": {"r²SCAN": 0.65}}, {"form": "D", "N_atom_farthest_off_a_site": {"height_A": 0.54, "neighbours_A": {"Zr": [2.03, 2.07, 2.09]}, "next_atom_beyond_those_A": 2.3, "Voronoi_volume_A3": 11.6, "from_the_nearest_N_site_A": 2.12, "Bader_charge_e": -1.61, "moment_muB": -0.0}, "host_atoms_well_off_their_sites": 2, "over_the_lowest_form_eV": {"r²SCAN": 0.78}}, {"form": "E", "N_atom_farthest_off_a_site": {"height_A": 0.68, "neighbours_A": {"Zr": [2.12, 2.13, 2.2, 2.24, 2.46], "N": [2.52, 2.58, 2.61, 2.66, 2.7]}, "next_atom_beyond_those_A": 3.35, "Voronoi_volume_A3": 11.2, "from_the_nearest_N_site_A": 2.28, "Bader_charge_e": -1.64, "moment_muB": 0.0}, "host_atoms_well_off_their_sites": 2, "over_the_lowest_form_eV": {"r²SCAN": 0.91}}, {"form": "F", "N_atom_farthest_off_a_site": {"height_A": 0.01, "neighbours_A": {"N": [1.48]}, "next_atom_beyond_those_A": 2.22, "Voronoi_volume_A3": 11.4, "from_the_nearest_N_site_A": 1.4, "Bader_charge_e": -1.22, "moment_muB": 0.0}, "host_atoms_well_off_their_sites": 1, "over_the_lowest_form_eV": {"r²SCAN": 1.2}}, {"form": "G", "N_atom_farthest_off_a_site": {"height_A": 0.72, "neighbours_A": {"Zr": [2.09, 2.15, 2.22, 2.32, 2.34], "N": [2.51, 2.62, 2.65]}, "next_atom_beyond_those_A": 2.7, "Voronoi_volume_A3": 11.1, "from_the_nearest_N_site_A": 2.27, "Bader_charge_e": -1.69, "moment_muB": 0.0}, "host_atoms_well_off_their_sites": 2, "over_the_lowest_form_eV": {"r²SCAN": 1.25}}, {"form": "H", "N_atom_farthest_off_a_site": {"height_A": 0.54, "neighbours_A": {"Zr": [2.02, 2.11, 2.12, 2.25], "N": [2.44]}, "next_atom_beyond_those_A": 2.66, "Voronoi_volume_A3": 11.7, "from_the_nearest_N_site_A": 2.13, "Bader_charge_e": -1.61, "moment_muB": -0.0}, "host_atoms_well_off_their_sites": 2, "over_the_lowest_form_eV": {"r²SCAN": 1.34}}, {"form": "I", "N_atom_farthest_off_a_site": {"height_A": 0.71, "neighbours_A": {"Zr": [2.11, 2.14, 2.18, 2.4, 2.54], "N": [2.55, 2.59]}, "next_atom_beyond_those_A": 2.67, "Voronoi_volume_A3": 12.1, "from_the_nearest_N_site_A": 2.13, "Bader_charge_e": -1.71, "moment_muB": -0.0}, "host_atoms_well_off_their_sites": 2, "over_the_lowest_form_eV": {"r²SCAN": 1.71}}], "main_hops": [{"hop": 1, "between_forms": ["A", "B"], "atoms_that_move_A": [["N", 0.72]], "N_at_the_top": {"height_A": 0.46, "neighbours_A": {"Zr": [2.04, 2.14, 2.15, 2.29], "N": [2.35]}, "next_atom_beyond_those_A": 2.82, "Voronoi_volume_A3": 12.1, "Bader_charge_e": -1.66, "moment_muB": 0.0}, "top_over_its_two_ends_eV": {"r²SCAN": [0.03, 0.01]}, "top_over_the_lowest_form_eV": {"r²SCAN": 0.03}}, {"hop": 2, "between_forms": ["B", "A"], "atoms_that_move_A": [["N", 0.7]], "N_at_the_top": {"height_A": 0.46, "neighbours_A": {"Zr": [2.04, 2.14, 2.15, 2.3], "N": [2.34]}, "next_atom_beyond_those_A": 2.82, "Voronoi_volume_A3": 12.1, "Bader_charge_e": -1.66, "moment_muB": -0.0}, "top_over_its_two_ends_eV": {"r²SCAN": [0.02, 0.04]}, "top_over_the_lowest_form_eV": {"r²SCAN": 0.04}}, {"hop": 3, "between_forms": ["A", "I"], "atoms_that_move_A": [["N", 2.0]], "N_at_the_top": {"height_A": 0.78, "neighbours_A": {"Zr": [2.06, 2.07, 2.2]}, "next_atom_beyond_those_A": 2.44, "Voronoi_volume_A3": 13.6, "Bader_charge_e": -1.71, "moment_muB": -0.0}, "top_over_its_two_ends_eV": {"r²SCAN": [1.87, 0.16]}, "top_over_the_lowest_form_eV": {"r²SCAN": 1.87}}, {"hop": 4, "between_forms": ["A", "G"], "atoms_that_move_A": [["N", 2.37]], "N_at_the_top": {"height_A": 0.82, "neighbours_A": {"Zr": [2.03, 2.05, 2.11]}, "next_atom_beyond_those_A": 2.66, "Voronoi_volume_A3": 13.6, "Bader_charge_e": -1.67, "moment_muB": -0.0}, "top_over_its_two_ends_eV": {"r²SCAN": [2.1, 0.84]}, "top_over_the_lowest_form_eV": {"r²SCAN": 2.1}}, {"hop": 5, "between_forms": ["I", "A"], "atoms_that_move_A": [["N", 2.39]], "N_at_the_top": {"height_A": 0.34, "neighbours_A": {"Zr": [2.03, 2.14, 2.18]}, "next_atom_beyond_those_A": 2.48, "Voronoi_volume_A3": 13.4, "Bader_charge_e": -1.67, "moment_muB": -0.0}, "top_over_its_two_ends_eV": {"r²SCAN": [0.47, 2.18]}, "top_over_the_lowest_form_eV": {"r²SCAN": 2.18}}], "lowest_route_along_[001]": {"hops_in_a_repeat": 4, "repeat_A": {"[001]": 4.59, "[1-30]": 0.0}, "highest_hop": 4, "migration_barrier_eV": {"r²SCAN": 2.1, "PBEsol": 2.16, "RPBE": 1.9}}, "lowest_route_along_[1-30]": {"hops_in_a_repeat": 8, "repeat_A": {"[001]": 9.17, "[1-30]": 7.25}, "highest_hop": 5, "migration_barrier_eV": {"r²SCAN": 2.18, "PBEsol": 2.22, "RPBE": 2.07}}}], "result": {"in the perfect crystal": {"migration_barrier_eV": {"r²SCAN": 1.44, "PBEsol": 1.1, "RPBE": 1.24}}, "along [001]": {"migration_barrier_eV": {"r²SCAN": 2.1, "PBEsol": 2.16, "RPBE": 1.9}}, "along [1-30]": {"migration_barrier_eV": {"r²SCAN": 2.18, "PBEsol": 2.22, "RPBE": 2.07}}, "segregation_energy_eV_negative_if_bound": {"r²SCAN": -3.62, "PBEsol": -3.65, "RPBE": -3.4}, "easiest_top_over_the_lowest_state_in_the_perfect_crystal_eV": {"r²SCAN": -1.52, "PBEsol": -1.5, "RPBE": -1.5}, "easiest_direction_less_the_perfect_crystal_eV": {"r²SCAN": 0.65, "PBEsol": 1.06, "RPBE": 0.66}, "agreement": "The methods agree on the sign. In r²SCAN, PBEsol and RPBE the migration barrier is higher along the boundary. They span 0.41 eV, or 39% of the largest.", "with_the_segregation_energy_counted": {"about": "That difference plus the segregation energy is the change in the activation energy of the flux that this defect carries, while it's dilute and in equilibrium with the perfect crystal. A strongly bound one soon fills its sites, and then gains less. Another defect may carry more.", "easiest_direction_less_the_perfect_crystal_eV": {"r²SCAN": -2.96, "PBEsol": -2.59, "RPBE": -2.74}, "agreement": "The methods agree on the sign. In r²SCAN, PBEsol and RPBE that flux has a lower activation energy along the boundary. They span 0.37 eV, or 13% of the largest."}, "log10_rates": {"about": "The common logarithm of (kT/h) exp(−E/kT), per second, with that migration barrier as E. The prefactor is assumed, and entropies and correlation are left out, so it may be off by a few powers of ten. It's for a defect that is already there.", "at_100_C": {"easiest direction": {"r²SCAN": -15.5, "PBEsol": -16.3, "RPBE": -12.8, "spread": 3.5}, "perfect crystal": {"r²SCAN": -6.6, "PBEsol": -2.0, "RPBE": -3.9, "spread": 4.6}}, "at_400_C": {"easiest direction": {"r²SCAN": -2.6, "PBEsol": -3.0, "RPBE": -1.1, "spread": 1.9}, "perfect crystal": {"r²SCAN": 2.4, "PBEsol": 4.9, "RPBE": 3.9, "spread": 2.5}}}}, "structures": {"of": "the N interstitial, at the boundary, relaxed in r²SCAN", "cell_A": [[4.5859, 7.2509, 0.0], [-4.5859, 7.2509, 0.0], [0.0, 0.0, 24.5682]], "boundary_at_z_A": 12.28, "symbols": "Zr Zr Zr Zr Zr Zr Zr Zr N N N N N N N N Zr Zr Zr Zr Zr Zr Zr Zr Zr Zr Zr Zr Zr Zr Zr Zr Zr Zr Zr Zr Zr Zr Zr Zr Zr Zr Zr Zr Zr Zr Zr Zr Zr Zr Zr Zr Zr Zr Zr Zr Zr Zr Zr Zr Zr Zr Zr Zr Zr Zr Zr Zr Zr Zr Zr Zr N N N N N N N N N N N N N N N N N N N N N N N N N N N N N N N N N N N N N N N N N N N N N N N N N N N N N N N N N", "lowest_form_A": [[1.15, 7.18, 0.69], [3.44, 4.85, 1.14], [3.44, 1.22, 23.43], [1.15, 3.55, 23.88], [1.15, 14.43, 0.69], [3.44, 12.1, 1.14], [3.44, 8.47, 23.43], [1.15, 10.8, 23.88], [3.44, 7.19, 0.69], [1.15, 4.95, 1.34], [1.15, 1.32, 23.23], [3.44, 3.56, 23.88], [3.44, 14.44, 0.69], [1.15, 12.2, 1.34], [1.15, 8.57, 23.23], [3.44, 10.81, 23.88], [1.15, 2.9, 2.32], [3.45, 0.74, 2.74], [1.16, 5.8, 3.55], [3.45, 3.64, 4.38], [1.16, 1.43, 5.02], [3.46, 6.56, 5.75], [1.17, 4.34, 6.48], [3.46, 2.23, 7.23], [1.18, 7.28, 7.87], [3.46, 5.11, 8.7], [1.18, 2.91, 9.56], [3.47, 0.76, 9.94], [1.17, 6.07, 11.14], [3.47, 3.76, 11.57], [3.42, 0.06, 12.99], [1.03, 2.36, 13.24], [3.37, 4.32, 14.62], [1.12, 6.51, 15.06], [3.4, 1.42, 15.86], [1.12, 3.58, 16.68], [3.41, 5.8, 17.35], [1.12, 0.67, 18.1], [3.42, 2.9, 18.79], [1.13, 5.02, 19.55], [3.42, -0.02, 20.19], [1.14, 2.15, 21.03], [3.43, 4.34, 21.82], [1.14, 6.52, 22.26], [1.16, 10.16, 2.32], [3.45, 7.99, 2.75], [1.16, 13.05, 3.55], [3.45, 10.89, 4.38], [1.17, 8.68, 5.03], [3.46, 13.81, 5.77], [1.17, 11.6, 6.48], [3.46, 9.48, 7.21], [1.18, 14.52, 7.85], [3.47, 12.38, 8.69], [1.15, 10.18, 9.48], [3.48, 8.04, 10.02], [1.19, 13.3, 11.08], [3.42, 10.95, 11.53], [3.46, 7.31, 12.97], [1.11, 9.67, 13.48], [3.44, 11.57, 14.64], [1.13, 13.75, 15.07], [3.42, 8.67, 15.91], [1.11, 10.85, 16.7], [3.42, 13.07, 17.34], [1.12, 7.93, 18.1], [3.43, 10.15, 18.81], [1.13, 12.27, 19.55], [3.42, 7.23, 20.19], [1.13, 9.4, 21.03], [3.43, 11.6, 21.82], [1.14, 13.77, 22.26], [3.45, 2.92, 2.31], [1.16, 0.7, 2.79], [3.45, 5.78, 3.52], [1.16, 3.65, 4.35], [3.46, 1.45, 5.02], [1.17, 6.51, 5.72], [3.46, 4.41, 6.53], [1.16, 2.22, 7.25], [3.48, 7.26, 7.89], [1.17, 5.11, 8.71], [3.46, 2.97, 9.48], [1.23, 0.66, 9.88], [3.47, 5.95, 10.93], [1.2, 3.86, 11.55], [1.18, -0.07, 13.01], [3.38, 2.28, 13.61], [1.11, 4.29, 14.59], [3.41, 6.52, 15.12], [1.12, 1.42, 15.88], [3.41, 3.59, 16.66], [1.12, 5.78, 17.33], [3.42, 0.74, 18.04], [1.13, 2.84, 18.84], [3.42, 5.03, 19.56], [1.14, -0.01, 20.23], [3.43, 2.14, 21.04], [1.14, 4.3, 21.77], [3.43, 6.53, 22.28], [3.45, 10.18, 2.3], [1.15, 7.95, 2.8], [3.45, 13.04, 3.53], [1.16, 10.9, 4.34], [3.46, 8.7, 5.02], [1.16, 13.75, 5.71], [3.46, 11.65, 6.53], [1.17, 9.46, 7.24], [3.47, 14.52, 7.91], [1.17, 12.37, 8.71], [3.45, 10.26, 9.38], [1.19, 8.0, 9.95], [3.47, 13.24, 10.94], [1.18, 10.91, 11.6], [1.16, 7.32, 12.99], [3.3, 9.54, 13.91], [1.12, 11.55, 14.63], [3.42, 13.79, 15.1], [1.11, 8.69, 15.86], [3.41, 10.84, 16.67], [1.12, 13.03, 17.34], [3.42, 7.98, 18.06], [1.13, 10.1, 18.85], [3.42, 12.29, 19.55], [1.13, 7.25, 20.23], [3.43, 9.39, 21.05], [1.14, 11.56, 21.78], [3.43, 13.79, 22.27], [-0.46, 1.7, 11.72]], "top_of_the_easiest_route_A": [[1.15, 7.18, 0.69], [3.44, 4.85, 1.14], [3.44, 1.22, 23.43], [1.15, 3.55, 23.88], [1.15, 14.43, 0.69], [3.44, 12.1, 1.14], [3.44, 8.47, 23.43], [1.15, 10.8, 23.88], [3.44, 7.19, 0.69], [1.15, 4.95, 1.34], [1.15, 1.32, 23.23], [3.44, 3.56, 23.88], [3.44, 14.44, 0.69], [1.15, 12.2, 1.34], [1.15, 8.57, 23.23], [3.44, 10.81, 23.88], [1.15, 2.92, 2.32], [3.44, 0.75, 2.75], [1.15, 5.82, 3.54], [3.45, 3.66, 4.37], [1.15, 1.46, 5.01], [3.45, 6.58, 5.73], [1.16, 4.39, 6.49], [3.45, 2.27, 7.19], [1.14, 7.32, 7.87], [3.44, 5.17, 8.69], [1.17, 2.98, 9.54], [3.37, 0.89, 9.96], [1.1, 6.22, 11.01], [3.57, 3.83, 11.57], [3.44, -0.05, 13.01], [1.06, 2.24, 13.28], [3.39, 4.26, 14.63], [1.14, 6.45, 15.07], [3.42, 1.36, 15.89], [1.14, 3.52, 16.69], [3.43, 5.76, 17.37], [1.14, 0.63, 18.11], [3.43, 2.87, 18.81], [1.14, 4.99, 19.55], [3.44, -0.04, 20.2], [1.14, 2.13, 21.04], [3.44, 4.33, 21.82], [1.14, 6.5, 22.27], [1.15, 10.17, 2.32], [3.44, 8.0, 2.75], [1.15, 13.07, 3.55], [3.44, 10.92, 4.36], [1.16, 8.72, 5.02], [3.44, 13.84, 5.77], [1.16, 11.64, 6.46], [3.45, 9.52, 7.2], [1.16, 14.57, 7.82], [3.48, 12.44, 8.74], [1.16, 10.21, 9.42], [3.48, 8.08, 10.0], [1.18, 13.35, 11.01], [3.3, 10.93, 11.52], [3.45, 7.24, 12.95], [1.12, 9.58, 13.53], [3.48, 11.51, 14.62], [1.14, 13.69, 15.08], [3.43, 8.61, 15.93], [1.13, 10.8, 16.71], [3.44, 13.02, 17.35], [1.14, 7.89, 18.11], [3.44, 10.11, 18.83], [1.14, 12.24, 19.56], [3.43, 7.2, 20.2], [1.14, 9.38, 21.04], [3.44, 11.58, 21.82], [1.14, 13.76, 22.27], [3.44, 2.93, 2.29], [1.15, 0.71, 2.78], [3.44, 5.8, 3.51], [1.15, 3.68, 4.35], [3.45, 1.47, 5.0], [1.16, 6.55, 5.71], [3.46, 4.45, 6.52], [1.15, 2.26, 7.25], [3.45, 7.31, 7.86], [1.16, 5.19, 8.69], [3.51, 3.06, 9.35], [1.15, 0.67, 9.84], [3.45, 5.99, 10.9], [1.94, 2.62, 11.47], [1.17, -0.1, 13.02], [3.48, 2.17, 13.75], [1.15, 4.22, 14.59], [3.43, 6.46, 15.13], [1.14, 1.37, 15.89], [3.43, 3.54, 16.68], [1.14, 5.74, 17.34], [3.43, 0.69, 18.06], [1.14, 2.81, 18.85], [3.43, 5.0, 19.57], [1.14, -0.04, 20.24], [3.44, 2.12, 21.05], [1.14, 4.29, 21.77], [3.44, 6.52, 22.29], [3.44, 10.19, 2.3], [1.15, 7.96, 2.79], [3.45, 13.06, 3.52], [1.15, 10.92, 4.34], [3.45, 8.72, 5.0], [1.15, 13.78, 5.69], [3.45, 11.7, 6.54], [1.15, 9.5, 7.22], [3.45, 14.58, 7.93], [1.16, 12.41, 8.68], [3.45, 10.29, 9.34], [1.15, 8.07, 9.96], [3.43, 13.32, 10.95], [1.18, 10.91, 11.61], [1.16, 7.28, 13.0], [3.29, 9.47, 13.97], [1.14, 11.5, 14.64], [3.43, 13.72, 15.12], [1.12, 8.64, 15.88], [3.43, 10.8, 16.68], [1.14, 12.99, 17.35], [3.43, 7.94, 18.07], [1.14, 10.06, 18.86], [3.43, 12.26, 19.56], [1.14, 7.22, 20.24], [3.43, 9.37, 21.06], [1.14, 11.54, 21.78], [3.44, 13.77, 22.28], [-0.61, 1.72, 11.75]]}, "notes_on_the_results": {"doubts": ["For the N interstitial, at the boundary: in r²SCAN, the cell without the defect is magnetic, which may be an artefact."]}, "run_times": ["search for forms and paths on the learned potential PET-MAD (129 atoms): 4,601 s on 16 vCPUs (AMD EPYC).", "r²SCAN relaxations of forms, paths and saddles in the DFT code, 32 runs (129 atoms): 104 to 4,843 s each on 8 vCPUs (AMD EPYC, AMD EPYC 9755, Intel Xeon, Intel Xeon 6975P-C).", "force constants on the learned potential PET-MAD, from which DFT's optimiser starts, 19 runs (129 atoms): 27 to 77 s each on 8 vCPUs (AMD EPYC, Intel Xeon).", "search for forms and paths on the learned potential PET-MAD, 28 runs (129 atoms): 3 to 1,671 s each on 8 vCPUs (AMD EPYC, Intel Xeon).", "r²SCAN relaxations of forms, paths and saddles in the DFT code, 17 runs (129 atoms): 17 to 52 s each on one H100.", "r²SCAN single point, with a search for lower electronic states, in the DFT code, 18 runs (129 atoms): 30 to 115 s each on one H100.", "PBEsol stresses of the perfect crystal, for its lattice, in the DFT code (2 atoms): 11 s on 16 vCPUs (Intel Xeon).", "PBEsol single point, with a search for lower electronic states, in the DFT code, 8 runs (128 to 129 atoms): 19 to 30 s each on one H100.", "RPBE stresses of the perfect crystal, for its lattice, in the DFT code (2 atoms): 7 s on 16 vCPUs (AMD EPYC).", "RPBE single point, with a search for lower electronic states, in the DFT code, 8 runs (128 to 129 atoms): 19 to 41 s each on one H100.", "r²SCAN single point, with a search for lower electronic states, in the DFT code, 2 runs (128 atoms): 346 to 2,246 s each on 16 vCPUs (AMD EPYC)."]}